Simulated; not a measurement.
{"molecule": "MnBr(CO)5", "what": "How bromopentacarbonylmanganese ionises, takes up an electron and breaks into ions, in the gas", "formula": "C5BrMnO5", "ligands": {"CO": "carbonyl"}, "about": "Each species is calculated as one molecule in vacuum, in its lowest form found. Molecules are chosen to fill series, and some have never been made.", "series": ["The ions of Mn(CO)5X, in the gas", "The ions of MnBr(CO)ₙ, in the gas", "Ions by the loss of X from Mn(CO)5X, in the gas", "Ions by the loss of Br from MnBr(CO)ₙ, in the gas", "Ions by the loss of CO from Mn(CO)5X, in the gas", "Ions by the loss of CO from MnBr(CO)ₙ, in the gas"], "method": {"program": "PySCF 2.15.1, with density fitting. Our own code converges most of its orbitals, by direct minimisation, moves the atoms, and does some of its sums in a faster order.", "structures": "Relaxed in ωB97X-D3(BJ) and def2-TZVP (def2-SVP on C and H past 12 atoms), with core potentials beyond Kr, and with diffuse s and p functions for an anion. Differences of its forces gave the harmonic vibrations. Hirshfeld's charges and spins rest on spherical, spin-restricted Hartree–Fock atoms in their ground configurations, with fractional fillings.", "search": "A neutral's shapes, conformers and spins were searched with the learned potential OrbMol-v2, and then with DFT. Each ion was relaxed in its likely spins, first in def2-SVP, from the neutral's structure, from forms that the potential proposed and, with up to 8 atoms, from stretched and bent ones. It's the lowest form that any start reached, even if its bonds changed. Other isomers weren't searched for, and may lie lower.", "energies": "Differences of single points on those structures, with all electrons and scalar relativity (X2C), in x2c-TZVPPall with diffuse s, p and d functions (on H, x2c-TZVPall with a diffuse s). Each electronic state is the lowest found in ωB97X-D3(BJ), and the other methods start from it. Open shells are unrestricted, and so is a singlet where that was found to lower it. The main method is ωB97M-V, whose VV10 term is added after convergence, and B2GP-PLYP is a double hybrid. Each species has the spin that is lowest in ωB97M-V, unless all three other functionals put another lower. PBE0, and r²SCAN more so, tend to spread a hole or an extra electron too widely, which makes such ions too stable. An anion counts only if it holds its electron, in ωB97M-V and at its own structure, since the energy of one that doesn't depends on the basis.", "shared_terms": "Every method's value includes the same spin–orbit shift, from two-component X2C with Boettger's screening, in a split-valence basis, with 30% exact and 70% non-collinear Slater exchange, whose spin part is scaled where a transition metal's spin would otherwise change. In tests that scaling itself lowered a state by up to 0.14 eV (2% of an ionisation energy), and which states had it isn't recorded. The shift can also miss much of a degenerate level's lowering, which matters most in small radicals of heavy metals. Adiabatic values and thresholds are for 0 K, with the same unscaled zero-point energies. Vertical ones have none. An affinity is positive where the anion lies below the neutral.", "neutrals_whose_search_was_refined_in_PBE0-D3(BJ)_in_dft": ["MnBr(CO)5", "Mn(CO)5", "MnBr(CO)4", "CO"]}, "checks_against_measurements": ["On 24 measured vertical ionisation energies of transition metals' compounds (d⁰ and d¹⁰ halides and oxides, metallocenes and two carbonyls), ωB97M-V is off by a mean of 0.22 eV (2.3%), which passes the limit of 5% that was set beforehand, as do its trends. It had no case like this one, so this counts as unchecked.", "On 23 measured adiabatic ionisation energies of transition metals' compounds (small oxides, carbonyls, Cp compounds and three monofluorides), ωB97M-V is off by a mean of 0.22 eV (2.9%), which passes the limit of 5% that was set beforehand, as do its trends. It had no case like this one, so this counts as unchecked.", "On 36 measured adiabatic electron affinities of transition metals' compounds (mostly oxides and carbonyls, with only two halides), ωB97M-V is off by a mean of 0.20 eV (9.8%), which passes the limit of 12% that was set beforehand, as do its trends. It had no case like this one, so this counts as unchecked.", "On 14 measured vertical detachment energies (two thirds of them of metal halides' closed-shell anions), ωB97M-V is off by a mean of 0.13 eV (2.7%), but that is too few to judge. It gave no value for 1 more. Its mean signed error is -2.0%, and its largest is 0.22 eV. Its differences between related molecules are 17% off, and 5 of the 5 that are clearly not zero have the right sign. The other methods' mean errors are PBE0-D3(BJ) 11.1% on 14, r²SCAN-D4 15.0% on 14, B2GP-PLYP-D3(BJ) 5.4% on 14, CCSD(T) 1.2% on 14.", "On 16 measured thresholds of dissociative ionisation (of halomethanes, three hydrides and three carbonyls), ωB97M-V is off by a mean of 0.25 eV (2.1%), which passes the limit of 3% that was set beforehand, as do its trends. It had no case like this one, so this counts as unchecked.", "Vertical affinities and the other thresholds have no check of their own."], "check_of_the_search": "120 of these molecules, of up to 25 atoms, were drawn at random and calculated again from other starts, with twice the search. Of 63 main-group ones, 59 kept their ionisation energies and adiabatic affinity within 0.05 eV (about 0.5% of an ionisation energy), and in 1 a value changed by over 0.2 eV or only one search found the ion. Of 57 with a transition metal, 54 kept their ionisation energies and adiabatic affinity within 0.05 eV (about 0.5% of an ionisation energy), and in none a value changed by over 0.2 eV or only one search found the ion.", "check_in_a_second_code": "Psi4 1.11 repeated ωB97M-V's single points for 56 small molecules drawn at random, from its own first guess and with no search for the electronic state. Of 99 adiabatic ionisation energies and affinities, 88 agree within 0.02 eV (about 0.2% of an ionisation energy, or 1% of an affinity), and 9 differ by over 0.1 eV. In 8 of those Psi4's total energies are the higher, as they would be if it stopped in a higher state. The median difference is 0.3 meV. ", "doubts": ["Some of these results are doubtful; see the notes after them."], "ionisation": {"vertical_ionisation_energy": {"eV": {"ωB97M-V": 8.68, "PBE0-D3(BJ)": 8.65, "r²SCAN-D4": 8.72, "B2GP-PLYP-D3(BJ)": 9.53}, "agreement": "They agree on its sign, and span 0.88 eV (10% of ωB97M-V's).", "of_which_eV": {"spin–orbit": -0.06}}, "adiabatic_ionisation_energy": {"eV": {"ωB97M-V": 8.25, "PBE0-D3(BJ)": 8.49, "r²SCAN-D4": 8.75, "B2GP-PLYP-D3(BJ)": 9.56}, "agreement": "They agree on its sign, and span 1.31 eV (16% of ωB97M-V's).", "of_which_eV": {"zero-point": -0.05, "spin–orbit": -0.02}}, "the_ion's_relaxation_from_the_neutral's_structure_in_ωB97M-V_eV": -0.42, "the_orbital_that_is_emptied_in_ωB97M-V": {"percent_on": {"Mn 3d": 66, "Br 4p": 20, "O 2p": 8, "C 2p": 5}, "rms_radius_Å": 1.7, "without_that_electron_it_is_a": "doublet"}}, "attachment": {"vertical_electron_affinity": {"eV": {"ωB97M-V": 0.37, "PBE0-D3(BJ)": 0.69, "r²SCAN-D4": 0.89, "B2GP-PLYP-D3(BJ)": -0.35}, "agreement": "They disagree on its sign, and span 1.24 eV (335% of ωB97M-V's).", "of_which_eV": {"spin–orbit": 0.0}}, "adiabatic_electron_affinity": {"eV": {"ωB97M-V": 1.3, "PBE0-D3(BJ)": 1.68, "r²SCAN-D4": 1.89, "B2GP-PLYP-D3(BJ)": 1.5}, "agreement": "They agree on its sign, and span 0.59 eV (45% of ωB97M-V's).", "of_which_eV": {"zero-point": 0.05, "spin–orbit": 0.0}}, "anion's_vertical_detachment_energy": {"eV": {"ωB97M-V": 2.16, "PBE0-D3(BJ)": 2.38, "r²SCAN-D4": 2.49, "B2GP-PLYP-D3(BJ)": 2.21}, "agreement": "They agree on its sign, and span 0.33 eV (15% of ωB97M-V's).", "of_which_eV": {"spin–orbit": -0.01}}, "the_ion's_relaxation_from_the_neutral's_structure_in_ωB97M-V_eV": -0.88, "the_extra_electron's_orbital_in_the_relaxed_anion_in_ωB97M-V": {"percent_on": {"Mn 3d": 37, "C 2p": 22, "Br 4p": 20, "O 2p": 11, "C 2s": 6, "beyond the free atoms' filled and partly filled shells": 4}, "rms_radius_Å": 2.1, "without_that_electron_it_is_a": "singlet"}}, "breaking": {"a_threshold_is": "The least energy that an electron has to bring, for two parts at rest in their lowest forms. An ion can appear later than that, since no barrier or rate of breaking is calculated, and attachment happens only at the molecule's resonances, which aren't calculated either. A negative threshold means that the step gives out energy. To break a bond into neutrals or an ion pair, an electron usually has to excite the molecule first, which can take several eV more than the energy given. Only the breaks that are listed were calculated, and another, such as one within a ligand or the loss of H2 or HX, may need less.", "breaks": [{"parts": [{"species": "Mn(CO)5", "name": "pentacarbonylmanganese", "spins": {"Mn(CO)5": "doublet", "Mn(CO)5⁺": "singlet", "Mn(CO)5⁻": "singlet"}, "in_ωB97M-V_eV": {"adiabatic ionisation energy": 7.08, "adiabatic electron affinity": 2.24}}, {"species": "Br", "name": "bromine atom", "spins": {"Br": "doublet", "Br⁺": "triplet", "Br⁻": "singlet"}, "in_ωB97M-V_eV": {"adiabatic ionisation energy": 11.71, "adiabatic electron affinity": 3.23}}], "thresholds": [{"bond dissociation energy at 0 K": "MnBr(CO)5 → Mn(CO)5 + Br", "eV": {"ωB97M-V": 2.87, "PBE0-D3(BJ)": 2.66, "r²SCAN-D4": 2.66, "B2GP-PLYP-D3(BJ)": 2.12}, "agreement": "They agree on its sign, and span 0.75 eV (26% of ωB97M-V's).", "of_which_eV": {"zero-point": -0.05, "spin–orbit": -0.15}}, {"dissociative ionisation": "e⁻ + MnBr(CO)5 → Mn(CO)5⁺ + Br + 2 e⁻", "eV": {"ωB97M-V": 9.95, "PBE0-D3(BJ)": 10.25, "r²SCAN-D4": 10.57, "B2GP-PLYP-D3(BJ)": 10.6}, "agreement": "They agree on its sign, and span 0.65 eV (7% of ωB97M-V's).", "of_which_eV": {"zero-point": -0.05, "spin–orbit": -0.15}, "dissociation_energy_of_MnBr(CO)5⁺_into_these_in_ωB97M-V_eV": 1.7}, {"dissociative ionisation": "e⁻ + MnBr(CO)5 → Mn(CO)5 + Br⁺ + 2 e⁻", "eV": {"ωB97M-V": 14.58, "PBE0-D3(BJ)": 14.41, "r²SCAN-D4": 14.47, "B2GP-PLYP-D3(BJ)": 13.79}, "agreement": "They agree on its sign, and span 0.79 eV (5% of ωB97M-V's).", "of_which_eV": {"zero-point": -0.05, "spin–orbit": -0.2}, "dissociation_energy_of_MnBr(CO)5⁺_into_these_in_ωB97M-V_eV": 6.33}, {"dissociative attachment": "e⁻ + MnBr(CO)5 → Mn(CO)5⁻ + Br", "eV": {"ωB97M-V": 0.63, "PBE0-D3(BJ)": 0.16, "r²SCAN-D4": -0.1, "B2GP-PLYP-D3(BJ)": -1.55}, "agreement": "They disagree on its sign, and span 2.18 eV (346% of ωB97M-V's).", "of_which_eV": {"zero-point": -0.05, "spin–orbit": -0.15}, "dissociation_energy_of_MnBr(CO)5⁻_into_these_in_ωB97M-V_eV": 1.93}, {"dissociative attachment": "e⁻ + MnBr(CO)5 → Mn(CO)5 + Br⁻", "eV": {"ωB97M-V": -0.36, "PBE0-D3(BJ)": -0.6, "r²SCAN-D4": -0.67, "B2GP-PLYP-D3(BJ)": -1.12}, "agreement": "They agree on its sign, and span 0.76 eV (211% of ωB97M-V's).", "of_which_eV": {"zero-point": -0.05, "spin–orbit": 0.01}, "dissociation_energy_of_MnBr(CO)5⁻_into_these_in_ωB97M-V_eV": 0.94}, {"ion pair": "e⁻ + MnBr(CO)5 → Mn(CO)5⁺ + Br⁻ + e⁻", "eV": {"ωB97M-V": 6.72, "PBE0-D3(BJ)": 6.98, "r²SCAN-D4": 7.24, "B2GP-PLYP-D3(BJ)": 7.37}, "agreement": "They agree on its sign, and span 0.65 eV (10% of ωB97M-V's).", "of_which_eV": {"zero-point": -0.05, "spin–orbit": 0.0}}]}, {"parts": [{"species": "MnBr(CO)4", "name": "bromotetracarbonylmanganese", "spins": {"MnBr(CO)4": "singlet", "MnBr(CO)4⁺": "sextet", "MnBr(CO)4⁻": "doublet"}, "in_ωB97M-V_eV": {"adiabatic ionisation energy": 7.32, "adiabatic electron affinity": 2.18}}, {"species": "CO", "name": "carbon monoxide", "spins": {"CO": "singlet", "CO⁺": "doublet"}, "in_ωB97M-V_eV": {"adiabatic ionisation energy": 14.21}, "notes": ["No form of CO⁻ was found that holds its electron and lies less than 1 eV above CO, in ωB97X-D3(BJ) and without zero-point energy."]}], "thresholds": [{"bond dissociation energy at 0 K": "MnBr(CO)5 → MnBr(CO)4 + CO", "eV": {"ωB97M-V": 1.13, "PBE0-D3(BJ)": 1.28, "r²SCAN-D4": 1.36, "B2GP-PLYP-D3(BJ)": 1.4}, "agreement": "They agree on its sign, and span 0.27 eV (24% of ωB97M-V's).", "of_which_eV": {"zero-point": -0.11, "spin–orbit": 0.0}}, {"dissociative ionisation": "e⁻ + MnBr(CO)5 → MnBr(CO)4⁺ + CO + 2 e⁻", "eV": {"ωB97M-V": 8.45, "PBE0-D3(BJ)": 9.18, "r²SCAN-D4": 10.52, "B2GP-PLYP-D3(BJ)": 9.95}, "agreement": "They agree on its sign, and span 2.07 eV (24% of ωB97M-V's).", "of_which_eV": {"zero-point": -0.3, "spin–orbit": 0.0}, "dissociation_energy_of_MnBr(CO)5⁺_into_these_in_ωB97M-V_eV": 0.21}, {"dissociative ionisation": "e⁻ + MnBr(CO)5 → MnBr(CO)4 + CO⁺ + 2 e⁻", "eV": {"ωB97M-V": 15.35, "PBE0-D3(BJ)": 15.25, "r²SCAN-D4": 15.19, "B2GP-PLYP-D3(BJ)": 15.42}, "agreement": "They agree on its sign, and span 0.23 eV (1% of ωB97M-V's).", "of_which_eV": {"zero-point": -0.11, "spin–orbit": 0.0}, "dissociation_energy_of_MnBr(CO)5⁺_into_these_in_ωB97M-V_eV": 7.1}, {"dissociative attachment": "e⁻ + MnBr(CO)5 → MnBr(CO)4⁻ + CO", "eV": {"ωB97M-V": -1.05, "PBE0-D3(BJ)": -1.21, "r²SCAN-D4": -1.31, "B2GP-PLYP-D3(BJ)": -0.64}, "agreement": "They agree on its sign, and span 0.67 eV (64% of ωB97M-V's).", "of_which_eV": {"zero-point": -0.14, "spin–orbit": 0.0}, "dissociation_energy_of_MnBr(CO)5⁻_into_these_in_ωB97M-V_eV": 0.26}, {"ion pair": "e⁻ + MnBr(CO)5 → MnBr(CO)4⁻ + CO⁺ + e⁻", "eV": {"ωB97M-V": 13.17, "PBE0-D3(BJ)": 12.77, "r²SCAN-D4": 12.52, "B2GP-PLYP-D3(BJ)": 13.39}, "agreement": "They agree on its sign, and span 0.87 eV (7% of ωB97M-V's).", "of_which_eV": {"zero-point": -0.13, "spin–orbit": 0.0}}]}], "notes": ["In ωB97M-V the lowest dissociative ionisation here is e⁻ + MnBr(CO)5 → MnBr(CO)4⁺ + CO + 2 e⁻, at 8.45 eV. It's the lowest in the other methods too.", "In ωB97M-V the lowest dissociative attachment here is e⁻ + MnBr(CO)5 → MnBr(CO)4⁻ + CO, at -1.05 eV. Another is lower in B2GP-PLYP-D3(BJ)."]}, "structures": [{"species": "MnBr(CO)5", "spin": "singlet", "in_ωB97X-D3(BJ)": {"parts": [{"part": "Mn", "count": 1, "Hirshfeld_charge_e": -0.05}, {"part": "Br", "count": 1, "distances_Å": {"Mn–Br": 2.485}, "Hirshfeld_charge_e": -0.25}, {"part": "CO", "count": 4, "distances_Å": {"Mn–C": 1.883}, "Hirshfeld_charge_e": 0.07}, {"part": "CO", "count": 1, "distances_Å": {"Mn–C": 1.821}, "Hirshfeld_charge_e": 0.01}], "angles_degrees": {"Br–Mn–C": [86, 180], "C–Mn–C": [90, 94, 171]}, "zero_point_energy_eV": 1.212, "atoms_Å": "Mn 0.000 0.000 0.000; Br -1.713 -1.746 -0.442; C 1.096 -0.987 -1.170; O 1.728 -1.604 -1.874; C 1.256 1.280 0.318; O 2.042 2.079 0.513; C -1.292 0.781 1.124; O -2.088 1.224 1.792; C 0.551 -1.101 1.424; O 0.856 -1.783 2.271; C -0.752 0.901 -1.473; O -1.227 1.416 -2.359"}}, {"species": "MnBr(CO)5⁺", "spin": "doublet", "⟨S²⟩_in_ωB97M-V": 0.77, "spins_relaxed": ["doublet", "quartet", "sextet"], "electronic_energies_of_other_low_spins_over_this_one_eV": {"sextet": {"ωB97M-V": 0.06, "PBE0-D3(BJ)": 0.52, "r²SCAN-D4": 1.62, "B2GP-PLYP-D3(BJ)": 0.21}}, "starts_relaxed": {"by the learned potential": 45, "by DFT": 5}, "in_ωB97X-D3(BJ)": {"parts": [{"part": "Mn", "count": 1, "Hirshfeld_charge_e": 0.07, "Hirshfeld_spin": 0.86}, {"part": "Br", "count": 1, "distances_Å": {"Mn–Br": 2.354}, "Hirshfeld_charge_e": -0.04, "Hirshfeld_spin": 0.15}, {"part": "CO", "count": 4, "distances_Å": {"Mn–C": 1.956}, "Hirshfeld_charge_e": 0.19, "Hirshfeld_spin": -0.01}, {"part": "CO", "count": 1, "distances_Å": {"Mn–C": 1.972}, "Hirshfeld_charge_e": 0.22, "Hirshfeld_spin": 0.02}], "angles_degrees": {"Br–Mn–C": [87, 180], "C–Mn–C": [86, 87, 93, 174]}, "zero_point_energy_eV": 1.166, "atoms_Å": "Mn 0.000 0.000 0.000; Br -1.929 1.330 -0.230; C 0.973 1.662 0.344; O 1.483 2.643 0.521; C -0.506 -0.217 1.878; O -0.849 -0.315 2.939; C -1.152 -1.538 -0.365; O -1.860 -2.382 -0.567; C 1.614 -1.118 0.188; O 2.530 -1.752 0.293; C 0.333 0.340 -1.898; O 0.484 0.576 -2.981"}}, {"species": "MnBr(CO)5⁻", "spin": "doublet", "⟨S²⟩_in_ωB97M-V": 0.76, "spins_relaxed": ["doublet", "quartet"], "starts_relaxed": {"by the learned potential": 20, "by DFT": 4}, "in_ωB97X-D3(BJ)": {"parts": [{"part": "Mn", "count": 1, "Hirshfeld_charge_e": -0.11, "Hirshfeld_spin": 0.53}, {"part": "Br", "count": 1, "distances_Å": {"Mn–Br": 3.015}, "Hirshfeld_charge_e": -0.53, "Hirshfeld_spin": 0.22}, {"part": "CO", "count": 4, "distances_Å": {"Mn–C": 1.851}, "Hirshfeld_charge_e": -0.05, "Hirshfeld_spin": 0.06}, {"part": "CO", "count": 1, "distances_Å": {"Mn–C": 1.793}, "Hirshfeld_charge_e": -0.14, "Hirshfeld_spin": 0.0}], "angles_degrees": {"Br–Mn–C": [81, 82, 179], "C–Mn–C": [89, 99, 163]}, "zero_point_energy_eV": 1.161, "atoms_Å": "Mn 0.000 0.000 0.000; Br -2.062 -2.123 -0.576; C 0.987 -1.039 -1.172; O 1.622 -1.660 -1.890; C 1.225 1.269 0.327; O 2.012 2.085 0.535; C -1.362 0.645 1.074; O -2.183 1.067 1.747; C 0.450 -1.177 1.355; O 0.753 -1.881 2.202; C -0.830 0.789 -1.455; O -1.323 1.303 -2.348"}}], "notes_on_the_results": {"doubts": ["ωB97M-V lies 0.73 eV outside the other functionals' range for e⁻ + MnBr(CO)5 → MnBr(CO)4⁺ + CO + 2 e⁻ (and over 0.3 eV for 1 more threshold), so the main value is unsure. In smaller compounds of transition metals where it did so, CCSD(T) usually lay towards the others.", "The double hybrid lies 1.45 eV outside the other functionals' range for e⁻ + MnBr(CO)5 → Mn(CO)5⁻ + Br (and over 0.6 eV for the vertical electron affinity, the adiabatic ionisation energy, the vertical ionisation energy and 1 more threshold). Either side may be wrong, as where one determinant describes a species badly.", "The sextet of MnBr(CO)5⁺ lies too close to its doublet to be sure of its spin.", "In the reference determinant of B2GP-PLYP-D3(BJ), MnBr(CO)5⁻ is a mixture of spins (⟨S²⟩ is 1.13, against 0.75 for a pure doublet), which makes B2GP-PLYP-D3(BJ) less sure.", "In the reference determinant of B2GP-PLYP-D3(BJ), MnBr(CO)4⁻ is a mixture of spins (⟨S²⟩ is 1.34, against 0.75 for a pure doublet), which makes B2GP-PLYP-D3(BJ) less sure.", "In the reference determinant of B2GP-PLYP-D3(BJ), MnBr(CO)5⁻ at the neutral's structure is a mixture of spins (⟨S²⟩ is 1.42, against 0.75 for a pure doublet), which makes B2GP-PLYP-D3(BJ) less sure."]}, "run_times": ["ωB97X-D3(BJ) relaxations of a neutral species, with its vibrations, and its single points in four functionals and with spin–orbit coupling, and its ions at that structure, its Hartree–Fock orbitals and its dipole in small fields, in PySCF (12 atoms): 2,623 s on 16 vCPUs (AMD EPYC).", "search over the ions' shapes, conformers and spins, with the learned potential OrbMol-v2, 3 runs (10 to 12 atoms): 57 to 71 s each on 4 vCPUs (AMD EPYC).", "ωB97X-D3(BJ) relaxations of a cation, with its vibrations, and its single points in four functionals and with spin–orbit coupling, in PySCF (12 atoms): 3,395 s on 16 vCPUs (AMD EPYC).", "ωB97X-D3(BJ) relaxations of an anion, with its vibrations, and its single points in four functionals and with spin–orbit coupling, in PySCF (12 atoms): 3,731 s on 16 vCPUs (AMD EPYC).", "ωB97X-D3(BJ) relaxations of a neutral species, with its vibrations, and its single points in four functionals and with spin–orbit coupling, and its ions at that structure, its Hartree–Fock orbitals and its dipole in small fields, in PySCF, 2 runs (10 to 11 atoms): 2,155 to 3,378 s each on 8 vCPUs (AMD EPYC).", "ωB97X-D3(BJ) relaxations of a cation, with its vibrations, and its single points in four functionals and with spin–orbit coupling, in PySCF, 2 runs (10 to 11 atoms): 2,099 to 2,856 s each on 8 vCPUs (AMD EPYC).", "ωB97X-D3(BJ) relaxations of an anion, with its vibrations, and its single points in four functionals and with spin–orbit coupling, in PySCF, 2 runs (10 to 11 atoms): 3,383 to 3,864 s each on 8 vCPUs (AMD EPYC).", "ωB97X-D3(BJ) relaxations of a neutral species, with its vibrations, and its single points in four functionals and with spin–orbit coupling, and its ions at that structure, its Hartree–Fock orbitals and its dipole in small fields, in PySCF, 2 runs (1 to 2 atoms): 18 to 21 s each on 4 vCPUs (AMD EPYC).", "ωB97X-D3(BJ) relaxations of a cation, with its vibrations, and its single points in four functionals and with spin–orbit coupling, in PySCF, 2 runs (1 to 2 atoms): 17 to 26 s each on 4 vCPUs (AMD EPYC).", "ωB97X-D3(BJ) relaxations of an anion, with its vibrations, and its single points in four functionals and with spin–orbit coupling, in PySCF (1 atoms): 22 s on 4 vCPUs (AMD EPYC).", "ωB97X-D3(BJ) relaxations of an anion, in PySCF (2 atoms): 14 s on 4 vCPUs (AMD EPYC)."]}